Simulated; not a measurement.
{"formula": "NbS3", "space_group": "P-1", "property": "relaxed structure and formation energy", "method": {"name": "r²SCAN+rVV10", "program": "dft", "known_error": "On layered crystals in our tests, it missed measured formation enthalpies by 0.08 eV per atom and volumes by 1.9% on average. Its competing phases and elements may have used one too. Put on one zero, their energies agreed within 0.13 meV per atom in nine of ten, but about one magnetic run in fifty ended in another state."}, "notes": ["A learned potential took the relaxation's first steps, and DFT finished it. No distortion of lower symmetry was looked for, except any that an order of spins or orbitals brings, so the crystal may be unstable against one.", "The hull is built from a list of measured and predicted phases of these elements, in the same method. Most of those were relaxed by a learned potential and then loosely by DFT, which in a few left the potential's cell as it was.", "In our tests the cohesive energies of 22 transition metals missed by 0.4 eV per atom on average, and a compound carries its elements' errors in proportion.", "A label such as Nb1 counts that element's sites, in the structure's order.", "The formation energy is relative to bcc Nb and orthorhombic S₈."], "caution": "Some of these results are doubtful; see the notes after them.", "values": {"formation_energy_eV_per_atom": -0.952, "energy_above_hull_meV_per_atom": 21, "cohesive_energy_eV_per_atom": 4.95, "band_gap_eV": 0.47, "gap_is_direct": false, "least_direct_gap_eV": 0.76, "density_g_per_cm3": 4.09, "volume_Å3_per_atom": 19.21, "magnetic_order": "none", "dimensions_of_bonding": 2, "is_polar": false, "nearest_neighbours_Å": {"S–S": 2.01, "Nb–S": 2.45}, "neighbours": {"Nb1 and Nb2": "8 S at 2.45 to 2.67 Å and 1 Nb at 3.03 Å", "S1, S2, S5 and S6": "1 S at 2.01 Å and 2 Nb at 2.49 to 2.59 Å", "S3": "4 Nb (1 at 2.57, 1 at 2.58 and 2 at 2.67 Å)", "S4": "4 Nb (1 at 2.45, 1 at 2.49 and 2 at 2.64 Å)"}, "lowest_mixture_of_other_formulas": [{"formula": "NbS4", "space_group": "C2/c", "share_of_atoms": 0.625, "formation_energy_eV_per_atom": -0.763, "structure_is_by_analogy": true}, {"formula": "NbS2", "space_group": "P6_3/mmc", "share_of_atoms": 0.375, "formation_energy_eV_per_atom": -1.225, "structure_is_from": "the Materials Project"}], "energy_above_that_mixture_meV_per_atom": -16}, "measured": ["Measured: band gap 1.0 eV (photoconduction edge).", "Measured on NbS3 (type II, P21/m): band gap 0.38 eV (Peierls gap 2Δ of the charge-density-wave state).", "Measured on NbS3 (type II, P21/m): band gap 0.38 eV (Peierls (CDW) gap 2Δ, below the Peierls transition, resistivity).", "Measured: density 4.143 g/cm³ (distorted ZrSe3 type)."], "structure": {"cell": {"a": 4.995, "b": 6.755, "c": 9.184, "alpha": 90.07, "beta": 97.19, "gamma": 90.02}, "sites": [["Nb", "2i", 0.2137, 0.0973, 0.3447], ["Nb", "2i", 0.2166, 0.6492, 0.3537], ["S", "2i", 0.0244, 0.6229, 0.8127], ["S", "2i", 0.0352, 0.133, 0.837], ["S", "2i", 0.26, 0.3661, 0.544], ["S", "2i", 0.2651, 0.8856, 0.5633], ["S", "2i", 0.3661, 0.8678, 0.1564], ["S", "2i", 0.3779, 0.3764, 0.1857]], "relaxed_in": "r²SCAN+rVV10", "before_relaxation": {"source": "a calculated one from the Materials Project", "space_group": "P-1", "cell": {"a": 5.036, "b": 6.804, "c": 9.431, "alpha": 90.21, "beta": 96.99, "gamma": 90}, "sites": [["Nb", "2i", 0.2151, 0.0965, 0.3479], ["Nb", "2i", 0.2175, 0.6491, 0.3568], ["S", "2i", 0.0196, 0.6242, 0.8059], ["S", "2i", 0.0263, 0.1338, 0.8329], ["S", "2i", 0.2597, 0.3662, 0.5425], ["S", "2i", 0.2643, 0.8858, 0.5618], ["S", "2i", 0.3715, 0.8667, 0.1654], ["S", "2i", 0.3776, 0.3753, 0.1926]]}}, "notes_on_the_results": {"notes": ["With a gap as narrow as this crystal's, r²SCAN+rVV10 can put the wrong valley lowest, as it does in Ge.", "Through its 8 S, each Nb shares faces with 2 Nb, edges with 4 Nb, and corners with 2 Nb.", "The strongest bonds, judged by their lengths, form layers, and the shortest contact between those is S–S at 3.55 Å.", "The crystal lies 21 meV per atom above another structure of this formula, one from the Materials Project in space group P2_1/m. That structure has a formation energy of −0.973 eV per atom and 18.9 Å³ per atom, and is listed with 24 atoms in its primitive cell. On its own mesh of k-points, that structure's gap is zero in r²SCAN+rVV10. The Materials Project or the COD lists a sample in that space group.", "No moments survive from a start with parallel spins.", "The band gap is indirect, from a point near k = (−0.08, 0.29, 0.48) to a point near k = (0.46, 0, 0.15). The least direct gap lies at a point near k = (0.45, −0.05, 0.24). Here k is in the reciprocal axes of the conventional cell.", "In r²SCAN+rVV10, a gap as narrow as this crystal's is often half the real one, or less."]}, "run_times": {"relaxation_and_ground_state": ["r²SCAN+rVV10 single point, 2 runs (16 atoms): 17 s (30 k-points, spin-polarised) and 34 s (128 k-points) on 4 vCPUs (Intel Xeon).", "r²SCAN+rVV10 relaxation (16 atoms, 72 k-points, 8 steps): 47 s on 4 vCPUs (Intel Xeon 6975P-C).", "r²SCAN+rVV10 relaxation (16 atoms, 128 k-points, 2 steps): 14 s on 16 vCPUs (Intel Xeon).", "r²SCAN+rVV10 single point with band energies, 2 runs (16 atoms, 84 k-points): 8 s (bands at 91 k-points) and 11 s (bands at 230 k-points) on 16 vCPUs (AMD EPYC).", "r²SCAN+rVV10 single point with band energies, 2 runs (16 atoms, 84 k-points): 23 s (bands at 30 k-points) and 28 s (bands at 45 k-points) on 4 vCPUs (Intel Xeon 6975P-C).", "Together these used 19 vCPU-minutes."]}}